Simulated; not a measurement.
{"formula": "C13H17N3O4", "space_group": "P-1", "property": "effective masses", "method": {"name": "r²SCAN+rVV10 without spin–orbit coupling or phonons, as the bare bands' conductivity masses, averaged over each edge's carriers at 300 K", "program": "The DFT code and BoltzTraP2 26.3.1"}, "notes": ["A carrier's mass is the harmonic mean over directions.", "The distance to the next band is the least at one k-point, among the states within 0.1 eV of the edge.", "A density-of-states mass gives the effective density of states at 300 K, and can lie under the conductivity mass where a band isn't parabolic.", "Values are capped at 50 mₑ. A heavier mass is only rough, and the interpolation's noise can make it far too light.", "The remaining notes are on the crystal's structure and ground state.", "In a crystal of molecules, the gap in r²SCAN+rVV10 was typically 35 to 45% narrower than by G₀W₀ in our tests."], "values": {"electron_mass_mₑ": "over 50", "electron_masses_by_direction_mₑ": {"at 6° from b": 28, "at 20° from the normal to the ab plane": "over 50", "at 19° from a": "over 50"}, "electron_density_of_states_mass_mₑ": 13, "effective_density_of_conduction_states_at_300_K_per_cm3": 1.2e+21, "conduction_bottom_at": "Γ", "distance_to_the_next_conduction_band_eV": 0.44, "hole_mass_mₑ": 7.0, "hole_masses_by_direction_mₑ": {"at 14° from [101]": 2.9, "along [10−1]": 14, "normal to the ac plane": "over 50"}, "hole_density_of_states_mass_mₑ": 7.7, "effective_density_of_valence_states_at_300_K_per_cm3": 5.4e+20, "valence_top_at": "Γ", "distance_to_the_next_valence_band_eV": 0.0}, "structure": {"cell": {"a": 8.004, "b": 9.789, "c": 10.214, "alpha": 116.79, "beta": 111.1, "gamma": 92.03}, "sites": [["C", "2i", 0.0054, 0.1941, 0.4605], ["C", "2i", 0.0293, 0.7625, 0.3047], ["C", "2i", 0.0672, 0.177, 0.6085], ["C", "2i", 0.1076, 0.2795, 0.3019], ["C", "2i", 0.1395, 0.7071, 0.5267], ["C", "2i", 0.1619, 0.6892, 0.3766], ["C", "2i", 0.2706, 0.8918, 0.083], ["C", "2i", 0.3183, 0.7668, 0.6726], ["C", "2i", 0.3229, 0.1963, 0.4753], ["C", "2i", 0.3369, 0.1222, 0.0614], ["C", "2i", 0.3712, 0.6788, 0.75], ["C", "2i", 0.3933, 0.3491, 0.0329], ["C", "2i", 0.4306, 0.913, 0.7278], ["H", "2i", -0.0068, 0.3368, 0.2896], ["H", "2i", 0.0131, 0.7649, 0.196], ["H", "2i", 0.0529, 0.9203, 0.6507], ["H", "2i", 0.0632, 0.1599, 0.2], ["H", "2i", 0.0788, 0.5882, 0.4939], ["H", "2i", 0.1361, 0.9138, 0.0772], ["H", "2i", 0.1752, 0.1171, 0.6354], ["H", "2i", 0.2239, 0.3484, 0.3092], ["H", "2i", 0.2121, 0.3891, 0.553], ["H", "2i", 0.2527, 0.8026, 0.963], ["H", "2i", 0.2753, 0.0711, 0.3869], ["H", "2i", 0.2699, 0.386, 0.044], ["H", "2i", 0.3308, 0.8506, 0.1682], ["H", "2i", 0.3637, 0.2752, 0.9057], ["H", "2i", 0.3816, 0.2123, 0.5965], ["H", "2i", 0.4273, 0.2532, 0.4595], ["H", "2i", 0.4963, 0.548, 0.9107], ["O", "2i", 0.1839, 0.0769, 0.9477], ["O", "2i", 0.268, 0.621, 0.3263], ["O", "2i", 0.2726, 0.5519, 0.7128], ["O", "2i", 0.3881, 0.9967, 0.6644], ["N", "2i", 0.1654, 0.2724, 0.4538], ["N", "2i", 0.3972, 0.0372, 0.1387], ["N", "2i", 0.4555, 0.2614, 0.1178]], "relaxed_in": "r²SCAN+rVV10", "starting_structure": "a measured one from the Crystallography Open Database"}, "ground_state": {"method": "r²SCAN+rVV10", "program": "dft", "energy_above_hull_meV_per_atom": 185, "magnetic_order": "none"}, "notes_on_the_results": {"notes": ["Electrons, whose edge lies at Γ: 27.8 mₑ at 6° from b, 110 at 20° from the normal to the ab plane and 240 at 19° from a, with a harmonic mean of 60. Their density-of-states mass, with all bands and valleys, is 13.0 mₑ. At the edge's own wavevector, the next band lies 0.51 eV higher. Among the states within 0.1 eV of the edge, that vertical distance falls to about 0.44 eV.", "Holes, whose edge lies at Γ: 2.87 mₑ at 14° from [101], 13.6 along [10−1] and 150 normal to the ac plane, with a harmonic mean of 7.01. Their density-of-states mass, with all bands and valleys, is 7.73 mₑ. At the edge's own wavevector, the next band lies 0.16 eV lower. Among the states within 0.1 eV of the edge, that vertical distance falls to zero.", "The remaining notes are on the crystal's structure and ground state.", "Its volume ends 5% smaller than in the measured structure from which it began. The calculation leaves out thermal and zero-point expansion."], "on_the_method": {"known_error": "We have no test on crystals of molecules or on bands as narrow as its electrons' and holes', whose masses depend strongly on the functional, and whose real carriers often hop as small polarons."}}, "run_times": {"this_property": ["r²SCAN+rVV10 single point with band energies, 5 runs (74 atoms, 3×3×3 k-mesh): from 15 s (bands at 42 k-points) to 52 s (bands at 320 k-points) on 16 vCPUs (AMD EPYC), summing to 2.9 min.", "BoltzTraP2, band interpolation and Boltzmann transport (74 atoms, 4 bands, 478 irreducible k-points): 4 s on 4 vCPUs (AMD EPYC).", "Together these used 46 vCPU-minutes."]}}